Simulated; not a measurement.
{"formula": "RbNiI3", "space_group": "P6_3/mmc", "property": "orbital make-up of the electronic states", "method": {"name": "r²SCAN+U+rVV10 (U = 2.4 eV on Ni), with Löwdin's projections of the states", "program": "our DFT code", "known_error": "In our tests on eleven compounds of Cr to Ni, VASP's U, which acts on other orbitals than our DFT code's, gave the d states 1 to 9 points more of the valence edge, in one made the lowest empty state another band's, and moved the d states' centre up by up to 0.4 eV and the anion's p down by up to 0.6 in the five where those were compared, while another choice of orbitals often changes a share by 10 to 60% of itself."}, "notes": ["Our DFT code projects the states on free atoms' orbitals, made orthogonal by Löwdin's method, and our own script averages over energy, so counts and shares are approximate.", "A shell's centre is the mean energy of the middle 80% of its filled states, over all its element's atoms, and its marks are the means around their 10% and 90% points. Its count includes its share of the bonds, so a formally empty shell has one too.", "Energies are from the valence-band top, and states are counted down to −12 eV, or −17 for Rb 4p and I 5p. A shell may have gaps between its marks, so its centre is a mean and needn't be a level. Weight in a distant band can pull a mark far out, and the centre too.", "The U lowers the filled states of the shell that it acts on and raises the empty ones, so these figures depend on its size.", "The shares of the highest filled and the lowest empty state are means over any states that are degenerate with them. Those within 0.3 eV can differ, since a flatter band nearby can outweigh that state.", "The rest of the states lies in shells that aren't named, such as most elements' outer s, or in no orbital, as between the atoms. Most metals' empty p shells aren't projected on, so their neighbours' counts and shares take in part of that weight.", "These states are calculated without spin–orbit coupling, which would split I 5p and Rb 4p.", "The remaining notes are on the crystal's structure and ground state.", "In our tests on five chlorides and bromides, the gap in r²SCAN with a U was up to 1.5 eV too narrow.", "With spin–orbit coupling a gap in r²SCAN+U+rVV10 is usually too narrow, so it needn't be nearer the real one than the gap without.", "r²SCAN+U+rVV10 can choose the wrong magnetic order, or give one to a crystal that really has none."], "caution": "The crystal's structure or ground state is in some doubt; see the notes after the results.", "values": {"filled_shells": {"Rb 4p": {"electrons_per_atom": 6.0, "centre_eV": -10.59, "lower_mark_eV": -10.6, "upper_mark_eV": -10.5}, "Ni 3d": {"electrons_per_atom": 8.5, "centre_eV": -3.81, "lower_mark_eV": -5.3, "upper_mark_eV": -2.0}, "I 5p": {"electrons_per_atom": 5.5, "centre_eV": -1.76, "lower_mark_eV": -3.9, "upper_mark_eV": -0.4}}, "shares_within_0.3_eV_of_the_valence_band_top_percent": {"I 5p": 94, "Ni 3d": 5, "the rest": 1}, "shares_within_0.3_eV_of_the_conduction_band_bottom_percent": {"Ni 3d": 73, "I 5p": 23, "the rest": 4}, "shares_of_the_highest_filled_state_percent": {"I 5p": 100}, "shares_of_the_lowest_empty_state_percent": {"Ni 3d": 77, "I 5p": 18, "the rest": 5}}, "structure": {"cell": {"a": 7.868, "c": 6.669}, "sites": [["Rb", "2c", "1/3", "2/3", 0.25], ["Ni", "2a", 0, 0, 0], ["I", "6h", 0.8379, 0.6758, 0.25]], "relaxed_in": "r²SCAN+U+rVV10 (U = 2.4 eV on Ni)", "starting_structure": "a guess, made by putting other elements into another crystal's structure, and relaxing or resizing it with learned potentials"}, "ground_state": {"method": "r²SCAN+U+rVV10", "program": "our DFT code", "energy_above_hull_meV_per_atom": 26, "magnetic_order": "antiferromagnetic"}, "notes_on_the_results": {"notes": ["The highest energy at which Rb 4p holds most of the states is −10.50 eV, and the next band begins 5.20 eV above that.", "The remaining notes are on the crystal's structure and ground state.", "The ground state's band edges weren't searched for again with spin–orbit coupling, so its gap with that may be too wide."]}, "run_times": {"this_property": ["Our DFT code, r²SCAN+U+rVV10 single point with density of states (20 atoms, 48 k-points, 252-point k-mesh for the density of states, spin-polarised): 2.5 min on 16 vCPUs (Intel Xeon)."]}}